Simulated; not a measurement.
{"series": "Loss of Me from SiMe3Z as a radical, in the gas", "what_changes": "the ligand Z, which stays", "about": "These values are gathered from the members' own records, and the series may have further members that aren't given here. A pair of members is compared in the methods that have both. The methods disagree on it if two put it in opposite orders, each by more than any stated margin, and it's otherwise too close to tell if one is within that margin. Signs are counted likewise. A percentage is null where the mean size is within the margin. Agreement between methods doesn't show that they're right.", "quantities": [{"quantity": "the reaction's enthalpy at 298 K, in kJ/mol", "methods_and_checks": ["Single points, in Gaussian bases, on PBE0-D3(BJ) structures, with shared vibrational and spin–orbit terms. CCSD(T) is in a triple-zeta basis, with MP2's correction to quadruple zeta. A member may never have been made. The check that follows covers only the members that are marked as within it. On 36 measured main-group bond enthalpies (nearly all to H, halogens or alkyls, and none of them to Ga or In), ωB97M-V is off by a mean of 10 kJ/mol (3.1%), and passes the marks that were set beforehand."], "members": [{"member": "SiCpMe3 (Z = Cp)", "note": "It's within the check.", "ωB97M-V": 395.1, "PBE0-D3(BJ)": 370.9, "r²SCAN-D4": 354.2, "ωB97M(2)": 392.2, "CCSD(T)": 383.1}, {"member": "SiHMe3 (Z = H)", "note": "It's within the check.", "ωB97M-V": 390.3, "PBE0-D3(BJ)": 368.9, "r²SCAN-D4": 352.7, "ωB97M(2)": 388.8, "CCSD(T)": 379.6}, {"member": "SiMe4 (Z = Me)", "note": "It's within the check.", "ωB97M-V": 395.7, "PBE0-D3(BJ)": 372.7, "r²SCAN-D4": 356.8, "ωB97M(2)": 393.4, "CCSD(T)": 384.4}, {"member": "SiMe3Et (Z = Et)", "note": "It's within the check.", "ωB97M-V": 395.4, "PBE0-D3(BJ)": 372.0, "r²SCAN-D4": 356.1, "ωB97M(2)": 392.6, "CCSD(T)": 383.8}, {"member": "SiMe3(CF3) (Z = CF3, trifluoromethyl)", "note": "It's within the check.", "ωB97M-V": 401.5, "PBE0-D3(BJ)": 378.7, "r²SCAN-D4": 362.7, "ωB97M(2)": 399.6, "CCSD(T)": 391.0}, {"member": "SiMe3(SiH3) (Z = SiH3, silyl)", "note": "It's within the check.", "ωB97M-V": 376.8, "PBE0-D3(BJ)": 356.5, "r²SCAN-D4": 339.6, "ωB97M(2)": 376.3, "CCSD(T)": 367.1}, {"member": "SiMe3F (Z = F)", "note": "It's within the check.", "ωB97M-V": 406.4, "PBE0-D3(BJ)": 384.0, "r²SCAN-D4": 368.7, "ωB97M(2)": 404.2, "CCSD(T)": 396.6}, {"member": "SiMe3Cl (Z = Cl)", "note": "It's within the check.", "ωB97M-V": 397.7, "PBE0-D3(BJ)": 375.2, "r²SCAN-D4": 358.8, "ωB97M(2)": 396.3, "CCSD(T)": 387.4}, {"member": "SiMe3Br (Z = Br)", "note": "It's within the check.", "ωB97M-V": 394.1, "PBE0-D3(BJ)": 371.6, "r²SCAN-D4": 354.9, "ωB97M(2)": 392.8, "CCSD(T)": 384.3}, {"member": "SiMe3I (Z = I)", "note": "It's within the check.", "ωB97M-V": 389.0, "PBE0-D3(BJ)": 366.6, "r²SCAN-D4": 349.3, "ωB97M(2)": 387.8, "CCSD(T)": 378.8}, {"member": "SiMe3(NH2) (Z = NH2, amido)", "note": "It's within the check.", "ωB97M-V": 390.4, "PBE0-D3(BJ)": 367.3, "r²SCAN-D4": 350.6, "ωB97M(2)": 388.5, "CCSD(T)": 380.1}, {"member": "SiMe3(NMe2) (Z = NMe2, dimethylamido)", "note": "It's within the check.", "ωB97M-V": 386.5, "PBE0-D3(BJ)": 363.5, "r²SCAN-D4": 346.2, "ωB97M(2)": 384.1, "CCSD(T)": 375.5}, {"member": "SiMe3(NEtMe) (Z = NEtMe, ethylmethylamido)", "note": "It's within the check.", "ωB97M-V": 387.2, "PBE0-D3(BJ)": 363.9, "r²SCAN-D4": 346.6, "ωB97M(2)": 384.3, "CCSD(T)": 375.8}, {"member": "SiMe3(NEt2) (Z = NEt2, diethylamido)", "note": "It's within the check.", "ωB97M-V": 387.9, "PBE0-D3(BJ)": 364.2, "r²SCAN-D4": 346.9, "ωB97M(2)": 384.7, "CCSD(T)": 376.1}, {"member": "SiMe3(NC4H8) (Z = NC4H8, pyrrolidino)", "note": "It's within the check.", "ωB97M-V": 387.8, "PBE0-D3(BJ)": 364.4, "r²SCAN-D4": 347.5, "ωB97M(2)": 385.3, "CCSD(T)": 376.7}, {"member": "SiMe3(NHSiMe3) (Z = NHSiMe3, trimethylsilylamido)", "note": "It's within the check.", "ωB97M-V": 394.5, "PBE0-D3(BJ)": 371.0, "r²SCAN-D4": 354.1, "ωB97M(2)": 391.6, "CCSD(T)": 383.2}, {"member": "SiMe3(OH) (Z = OH, hydroxo)", "note": "It's within the check.", "ωB97M-V": 398.7, "PBE0-D3(BJ)": 376.0, "r²SCAN-D4": 360.0, "ωB97M(2)": 396.6, "CCSD(T)": 388.7}, {"member": "SiMe3(OMe) (Z = OMe, methoxo)", "note": "It's within the check.", "ωB97M-V": 399.0, "PBE0-D3(BJ)": 376.0, "r²SCAN-D4": 359.8, "ωB97M(2)": 396.2, "CCSD(T)": 388.4}, {"member": "SiMe3(OEt) (Z = OEt, ethoxo)", "note": "It's within the check.", "ωB97M-V": 399.2, "PBE0-D3(BJ)": 376.0, "r²SCAN-D4": 359.8, "ωB97M(2)": 396.3, "CCSD(T)": 388.5}, {"member": "SiMe3(OiPr) (Z = OiPr, isopropoxo)", "note": "It's within the check.", "ωB97M-V": 399.2, "PBE0-D3(BJ)": 375.7, "r²SCAN-D4": 359.6, "ωB97M(2)": 396.1, "CCSD(T)": 388.4}, {"member": "SiMe3(OtBu) (Z = OtBu, tert-butoxo)", "note": "It's within the check.", "ωB97M-V": 397.7, "PBE0-D3(BJ)": 372.8, "r²SCAN-D4": 356.5, "ωB97M(2)": 393.8, "CCSD(T)": 386.3}, {"member": "SiMe3(OSiH3) (Z = OSiH3, siloxo)", "note": "It's within the check.", "ωB97M-V": 402.2, "PBE0-D3(BJ)": 379.6, "r²SCAN-D4": 363.5, "ωB97M(2)": 399.5, "CCSD(T)": 391.6}, {"member": "SiMe3(acac) (Z = acac, acetylacetonato)", "note": "It's within the check.", "ωB97M-V": 184.3, "PBE0-D3(BJ)": 171.2, "r²SCAN-D4": 152.0, "ωB97M(2)": 189.3, "CCSD(T)": 177.3}, {"member": "SiMe3(Me-amd) (Z = Me-amd, N,N'-dimethylacetamidinato)", "note": "It's within the check.", "ωB97M-V": 354.1, "PBE0-D3(BJ)": 335.8, "r²SCAN-D4": 324.3, "ωB97M(2)": 356.5, "CCSD(T)": 350.4}], "agreement": {"margin": 4.0, "all methods": {"on_each_member's_sign": {"agree": 24, "disagree": 0}, "on_each_pair's_order": {"agree": 182, "disagree": 0, "too_close_to_tell": 94}}, "PBE0-D3(BJ) against ωB97M-V": {"on_each_member's_sign": {"agree": 24, "disagree": 0}, "on_each_pair's_order": {"agree": 190, "disagree": 0, "too_close_to_tell": 86}, "mean_difference": -22.3, "mean_absolute_difference_as_percent_of_the_mean_size": 5.8, "mean_absolute_difference_in_changes_between_members_as_percent_of_their_mean_size": 7.4}, "r²SCAN-D4 against ωB97M-V": {"on_each_member's_sign": {"agree": 24, "disagree": 0}, "on_each_pair's_order": {"agree": 191, "disagree": 0, "too_close_to_tell": 85}, "mean_difference": -38.7, "mean_absolute_difference_as_percent_of_the_mean_size": 10.1, "mean_absolute_difference_in_changes_between_members_as_percent_of_their_mean_size": 9.0}, "ωB97M(2) against ωB97M-V": {"on_each_member's_sign": {"agree": 24, "disagree": 0}, "on_each_pair's_order": {"agree": 185, "disagree": 0, "too_close_to_tell": 91}, "mean_difference": -1.83, "mean_absolute_difference_as_percent_of_the_mean_size": 0.6, "mean_absolute_difference_in_changes_between_members_as_percent_of_their_mean_size": 6.5}, "CCSD(T) against ωB97M-V": {"on_each_member's_sign": {"agree": 24, "disagree": 0}, "on_each_pair's_order": {"agree": 192, "disagree": 0, "too_close_to_tell": 84}, "mean_difference": -10.3, "mean_absolute_difference_as_percent_of_the_mean_size": 2.7, "mean_absolute_difference_in_changes_between_members_as_percent_of_their_mean_size": 5.7}}}, {"quantity": "the length of the bond that breaks, in Å", "methods_and_checks": ["Relaxed in PBE0-D3(BJ), in the DFT code. On 33 measured gas-phase bond lengths, PBE0-D3(BJ) is off by a mean of 0.009 Å (0.5%), and passes the marks that were set beforehand."], "members": [{"member": "SiCpMe3 (Z = Cp)", "PBE0-D3(BJ)": 1.874}, {"member": "SiHMe3 (Z = H)", "PBE0-D3(BJ)": 1.873}, {"member": "SiMe4 (Z = Me)", "PBE0-D3(BJ)": 1.876}, {"member": "SiMe3Et (Z = Et)", "PBE0-D3(BJ)": 1.876}, {"member": "SiMe3(CF3) (Z = CF3, trifluoromethyl)", "PBE0-D3(BJ)": 1.863}, {"member": "SiMe3(SiH3) (Z = SiH3, silyl)", "PBE0-D3(BJ)": 1.878}, {"member": "SiMe3F (Z = F)", "PBE0-D3(BJ)": 1.86}, {"member": "SiMe3Cl (Z = Cl)", "PBE0-D3(BJ)": 1.862}, {"member": "SiMe3Br (Z = Br)", "PBE0-D3(BJ)": 1.862}, {"member": "SiMe3I (Z = I)", "PBE0-D3(BJ)": 1.864}, {"member": "SiMe3(NH2) (Z = NH2, amido)", "PBE0-D3(BJ)": 1.877}, {"member": "SiMe3(NMe2) (Z = NMe2, dimethylamido)", "PBE0-D3(BJ)": 1.878}, {"member": "SiMe3(NEtMe) (Z = NEtMe, ethylmethylamido)", "PBE0-D3(BJ)": 1.878}, {"member": "SiMe3(NEt2) (Z = NEt2, diethylamido)", "PBE0-D3(BJ)": 1.878}, {"member": "SiMe3(NC4H8) (Z = NC4H8, pyrrolidino)", "PBE0-D3(BJ)": 1.878}, {"member": "SiMe3(NHSiMe3) (Z = NHSiMe3, trimethylsilylamido)", "PBE0-D3(BJ)": 1.874}, {"member": "SiMe3(OH) (Z = OH, hydroxo)", "PBE0-D3(BJ)": 1.87}, {"member": "SiMe3(OMe) (Z = OMe, methoxo)", "PBE0-D3(BJ)": 1.871}, {"member": "SiMe3(OEt) (Z = OEt, ethoxo)", "PBE0-D3(BJ)": 1.87}, {"member": "SiMe3(OiPr) (Z = OiPr, isopropoxo)", "PBE0-D3(BJ)": 1.871}, {"member": "SiMe3(OtBu) (Z = OtBu, tert-butoxo)", "PBE0-D3(BJ)": 1.873}, {"member": "SiMe3(OSiH3) (Z = OSiH3, siloxo)", "PBE0-D3(BJ)": 1.866}, {"member": "SiMe3(acac) (Z = acac, acetylacetonato)", "PBE0-D3(BJ)": 1.864}, {"member": "SiMe3(Me-amd) (Z = Me-amd, N,N'-dimethylacetamidinato)", "PBE0-D3(BJ)": 1.88}]}]}